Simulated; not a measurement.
{"material": "I4₁md TaAs(001) on I4/mcm Fe₂B(001)", "family": "joints between two conductors", "design": {"substrate": "Fe2B", "film": "TaAs", "fit": 1}, "method": "One abrupt interface between two stoichiometric slabs in vacuum, at 0 K, with the film strained to the substrate. Indices are on the axes of each space group's standard setting. Each crystal was relaxed beforehand in r²SCAN+rVV10 in VASP. The learned potential PET-MAD ranked its faces and endings, and with D3 chose the arrangement, and but for magnetic metals and some other magnets set the film's thinning and inner displacements and each slab's far face, which DFT holds as they are. r²SCAN+rVV10 in our DFT code (PAW, 480 eV, dipole correction) relaxed up to 6 Å on each side of the interface, and the same atoms of each slab alone, for up to three pairs of endings. The values are those of the pair with the highest work of separation less the cost of its two cuts, which is the potential's less what the bare slabs gain in DFT.", "check_against_measurements": {"summary": "The works were compared with published values for 30 pairs. The 6 pairs of solid elements, whose values rest on estimated surface energies, were 0.27 J/m² off (root mean square), but the 24 of a metal on a carbide, nitride or boride, mostly measured as liquid drops and then raised by 28% (the median by which the solid metals' calculated surface energies exceed their liquids' measured surface tensions), were 1.3 J/m² too high on average, and their differences hardly beat predicting none (1.15 against 1.26 J/m²). The work functions of 41 faces, nearly all of elements, were 0.31 eV off, and 0.11 eV too low on average. Works between other compounds, and the distance, are unchecked. About a fifth of the library was added after this comparison: most of its magnets, ordered alloys and semimetals, every crystal of over 24 atoms, and those with Pr, Nd or a noble gas.", "properties": {"work of separation": {"bar": "missed, with an error in a change of 1.18 J/m², against a bar of 0.45 and 1.44 for predicting no change", "least_change_taken_as_resolved": "1.45 J/m²"}, "contact potential": {"bar": "missed, with an error in a change of 0.41 eV, against a bar of 0.30 and 0.82 for predicting no change", "least_change_taken_as_resolved": "0.45 eV"}}}, "warnings": ["Nothing tests how far the two crystals would react in time, or whether this interface could be grown. Other faces, endings or oxygen contents can give very different values."], "caution": "Some of these results are doubtful; see the notes after them.", "substrate": {"formula": "Fe2B", "space_group": "I4/mcm", "lattice_lengths_A": [5.081, 5.081, 4.226], "face": "(001)", "cells_in_the_ending": 1, "outer_planes_before_relaxing": "B₂, Fe₄ at 1.1 Å, B₂ at 2.1 Å", "on_the_relaxed_bare_face": "each element's outermost atom lies at a depth of 0.0 Å for B and 0.7 Å for Fe", "bare_work_function_eV": 5.45}, "film": {"formula": "TaAs", "space_group": "I4_1md", "lattice_lengths_A": [3.437, 3.437, 11.67], "face": "(001)", "cells_in_the_ending": 1, "outer_planes_before_relaxing": "Ta, As at 1.0 Å, Ta at 2.9 Å", "on_the_relaxed_bare_face": "each element's outermost atom lies at a depth of 0.0 Å for As and 0.9 Å for Ta", "note": "The lattice lengths are the unstrained crystal's, and the bare levels the strained film's.", "bare_work_function_eV": 4.44}, "fit": "2 cells of TaAs(001) on 1 of Fe₂B(001), with [110] along [010], in 25.8 Å² and 52 atoms; the film is strained by +4.5% and +4.5% in the plane and −3.2% along its normal", "values": {"work_of_separation_J_per_m2": 2.9, "shortest_distance_across_A": 2.22, "contact_potential_eV": -1.01}, "standard_errors": {"work_of_separation_J_per_m2": 0.03, "contact_potential_eV": 0.34, "shortest_distance_across_A": 0.19}, "definitions": {"work_of_separation_J_per_m2": "The energy to part the interface into two relaxed slabs, with the film still strained.", "shortest_distance_across_A": "The shortest distance between an atom of the substrate and one of the film.", "contact_potential_eV": "The film's work function less the substrate's, on the bare faces that join.", "standard_errors": "Rough allowances for tied endings, a field in a slab, charge in r²SCAN's bands or a semimetal's gap on the k-mesh. They aren't statistical, and leave out the method's own error."}, "search": ["the learned potential PET-MAD, with D3's dispersion, relaxed 30 placings of 3 pairs of endings, and has a work of separation of 4.08 J/m² for this one", "Fe₂B ends, before relaxing and in one cell of its face, in B₂, Fe₄ at 1.1 Å, B₂ at 2.1 Å", "TaAs ends, before relaxing and in one cell of its face, in Ta, As at 1.0 Å, Ta at 2.9 Å", "the potential has no spin, and was given Cr in place of Fe", "in the search, ferromagnetic Fe₂B kept its bulk's structure throughout"], "other_endings": ["in the same DFT with Fe₂B ending in B, Fe₄ at 1.1 Å, B₂ at 2.1 Å (the cut goes through a plane of B₂, and leaves it partly filled, with B), which ranks 0.50 J/m² behind: contact potential −0.83 eV and work of separation 2.79 J/m², with a bare work function of 5.27 eV for Fe₂B and As–B nearest across (its joined cell's furthest atom, of Fe, moved 0.16 Å; less sure, for a rearranged bare slab)", "in the same DFT with Fe₂B ending in Fe₄, B₂ at 1.1 Å, Fe₄ at 2.1 Å, which ranks 0.85 J/m² behind: contact potential −0.32 eV and work of separation 2.84 J/m², with a bare work function of 4.77 eV for Fe₂B and Ta–Fe nearest across (its joined cell's furthest atom, of Ta, moved 0.12 Å; less sure, for a rearranged bare slab)", "another pair of endings ties with the first, in this ranking or in the potential's alone, so its values could have come first"], "bonding": "shortest distance across 2.22 Å (As–B, the film's atom first); contacts within 1.17 times their covalent radii and 0.7 Å of both atoms' shortest: As–B 7.7 per nm² at 2.22 Å, Ta–Fe 31.0 per nm² at 2.57–3.21 Å, Ta–B 31.0 per nm² at 2.76–2.86 Å", "structure": {"cell_A": [[5.081, 0.0, 0.0], [0.0, 5.081, 0.0], [0.0, 0.0, 35.84]], "symbols": "Fe Fe Fe Fe B B Fe Fe Fe Fe B B Fe Fe Fe Fe B B Fe Fe Fe Fe B B Fe Fe Fe Fe B B Fe Fe Fe Fe B B As Ta As Ta As Ta As Ta As Ta As Ta As Ta As Ta", "substrate_atoms": 36, "positions_from_the_learned_potential_A": [[1.69, 0.85, 6.79], [3.39, 4.23, 6.79], [4.23, 1.69, 6.79], [0.85, 3.39, 6.79], [0.0, 0.0, 7.85], [2.54, 2.54, 7.85], [4.23, 3.39, 8.9], [0.85, 1.69, 8.9], [1.69, 4.23, 8.9], [3.39, 0.85, 8.9], [2.54, 2.54, 9.96], [0.0, 0.0, 9.96], [1.69, 0.85, 11.02], [3.39, 4.23, 11.02], [4.23, 1.69, 11.02], [0.85, 3.39, 11.02], [0.0, 5.08, 12.07], [2.54, 2.54, 12.07], [4.23, 3.39, 13.13], [0.85, 1.69, 13.13], [1.69, 4.23, 13.13], [3.39, 0.85, 13.13], [2.54, 2.54, 14.19], [0.0, 5.08, 14.19], [1.69, 0.85, 15.24], [3.39, 4.23, 15.24], [4.23, 1.69, 15.24], [0.85, 3.39, 15.24], [0.0, 5.08, 16.3], [2.54, 2.54, 16.3], [4.23, 3.39, 17.35], [0.85, 1.69, 17.35], [1.69, 4.23, 17.35], [3.39, 0.85, 17.35], [2.54, 2.54, 18.41], [0.0, 5.08, 18.41], [1.23, 1.27, 29.05], [1.24, 3.81, 28.16], [5.05, 2.54, 26.19], [5.05, 5.08, 25.28], [3.78, 1.27, 23.36], [3.79, 3.81, 22.48], [5.05, 5.08, 20.63], [5.05, 2.54, 19.59], [3.77, 3.81, 29.05], [3.78, 1.27, 28.16], [2.51, 5.08, 26.19], [2.51, 2.54, 25.28], [1.25, 3.82, 23.36], [1.23, 1.28, 22.48], [2.51, 2.55, 20.63], [2.52, 0.01, 19.6]], "relaxed_positions_A": [[1.69, 0.85, 6.79], [3.39, 4.23, 6.79], [4.23, 1.69, 6.79], [0.85, 3.39, 6.79], [0.0, 0.0, 7.85], [2.54, 2.54, 7.85], [4.23, 3.39, 8.9], [0.85, 1.69, 8.9], [1.69, 4.23, 8.9], [3.39, 0.85, 8.9], [2.54, 2.54, 9.96], [0.0, 0.0, 9.96], [1.69, 0.85, 11.02], [3.39, 4.23, 11.02], [4.23, 1.69, 11.02], [0.85, 3.39, 11.02], [0.0, 5.08, 12.07], [2.54, 2.54, 12.07], [4.23, 3.39, 13.13], [0.85, 1.69, 13.13], [1.69, 4.23, 13.13], [3.39, 0.85, 13.13], [2.54, 2.54, 14.18], [0.0, 5.08, 14.18], [1.7, 0.84, 15.24], [3.38, 4.24, 15.24], [4.24, 1.7, 15.24], [0.84, 3.38, 15.24], [0.0, 5.08, 16.26], [2.54, 2.54, 16.26], [4.15, 3.48, 17.38], [0.93, 1.61, 17.39], [1.61, 4.14, 17.37], [3.47, 0.93, 17.37], [2.55, 2.54, 18.39], [0.01, 5.08, 18.39], [1.24, 1.27, 29.06], [1.24, 3.81, 28.17], [5.05, 2.54, 26.2], [5.05, 5.08, 25.29], [3.78, 1.27, 23.38], [3.79, 3.8, 22.48], [5.04, 5.08, 20.61], [5.04, 2.52, 19.6], [3.78, 3.81, 29.06], [3.78, 1.27, 28.17], [2.51, 5.08, 26.2], [2.51, 2.54, 25.29], [1.24, 3.81, 23.38], [1.23, 1.28, 22.48], [2.5, 2.56, 20.61], [2.5, 0.02, 19.59]], "largest_force_eV_per_A": 0.027}, "notes_on_the_results": {"warnings": ["TaAs has few states at its Fermi level, which its faces, strain or doping can therefore move, and it's calculated without spin–orbit coupling.", "Alone, the slab of TaAs has rearranged, moving an atom of Ta by 2.1 Å. Its bare levels are that slab's, and the work is measured against it."]}, "run_times": ["structure search with the learned potential PET-MAD and D3 (52 atoms): 119 s on 16 vCPUs (AMD EPYC).", "r²SCAN+rVV10 relaxation of a slab in our DFT code, 7 runs (16 to 52 atoms): 36 to 412 s each on 16 vCPUs (AMD EPYC, Intel Xeon).", "r²SCAN+rVV10 single point of a slab in our DFT code, 3 runs (52 atoms): 235 to 340 s each on 60 vCPUs (AMD EPYC, Intel Xeon).", "r²SCAN+rVV10 single point of a slab in our DFT code, 4 runs (16 to 36 atoms): 52 to 249 s each on 16 vCPUs (AMD EPYC)."]}